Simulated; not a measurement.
{"formula": "LaMo(PO4)2", "space_group": "P-3m1", "property": "magnetic ordering temperature, exchange couplings and magnons", "method": {"name": "r²SCAN+U (U = 2.7 eV on Mo) fit to collinear orders' energies, with a classical Monte Carlo", "program": "The DFT code and UppASD 6.0.2", "known_error": "On oxides and fluorides with a U it was mostly too low, and came within a quarter of the measured ordering temperature for 7 of 9 in our first test but only 1 of 11 in a second, where it gave 0.1 to 2 times the measured one, and it was far too high for a ferromagnetic iodide."}, "notes": ["These values belong to the calculated collinear order, which may well not be the real one, and another order would have others.", "The couplings are from the energies of collinear orders, with the relaxed crystal held. 6 runs were made, in cells of up to 24 atoms. The k-meshes have 32 to 36 points.", "They are fitted to E = −Σ J e·e over pairs of unit vectors, so a positive J favours parallel spins. There are 3 couplings, out to 8.7 Å, which take in those of longer bonds. They have as many terms as there are energies, so nothing tests the fit.", "The model leaves out anisotropy, which can hold a collinear order against a small gain.", "The Curie–Weiss temperature is much rougher than an ordering temperature, and can have the wrong sign where couplings compete.", "A coupling's neighbours are the number of such pairs that an atom of its first site has, on average.", "With the same couplings, quantum spins S would have mean-field and Curie–Weiss temperatures (S + 1)/S times as large as these classical ones.", "With a U the couplings and magnons may still be too strong. Classical spins order too low, which can hide that in the temperature.", "The remaining notes are on the crystal's structure and ground state.", "A non-collinear magnetic order, of which none was calculated, may be lower.", "The gap in r²SCAN+U may be too narrow, but a U on Mo or W can also open a gap in a crystal that is really a metal.", "r²SCAN+U can choose the wrong magnetic order, or give one to a crystal that really has none."], "caution": "Some of these results are doubtful; see the notes after them.", "values": {"neel_temperature_K": null, "mean_field_temperature_K": null, "curie_weiss_temperature_K": -56, "model_keeps_the_order": false, "magnon_bandwidth_meV": null, "mean_spins_with_what_they_induce_μB": {"Mo": 3.0}, "chief_couplings": [{"pair": "Mo–Mo", "distance_Å": 5.15, "neighbours": 6, "spins": "67% opposed", "J_meV": -2.4}, {"pair": "Mo–Mo", "distance_Å": 7.05, "neighbours": 2, "spins": "opposed", "J_meV": -0.05}, {"pair": "Mo–Mo", "distance_Å": 8.73, "neighbours": 12, "spins": "33% opposed", "J_meV": 0.0}]}, "structure": {"cell": {"a": 5.149, "c": 7.054}, "sites": [["La", "1a", 0, 0, 0], ["Mo", "1b", 0, 0, 0.5], ["P", "2d", "1/3", "2/3", 0.2252], ["O", "2d", "1/3", "2/3", 0.0093], ["O", "6i", 0.1702, 0.8298, 0.2941]], "relaxed_in": "r²SCAN+U (U = 2.7 eV on Mo)", "starting_structure": "a calculated one from the Alexandria database"}, "ground_state": {"method": "r²SCAN+U", "program": "dft", "energy_above_hull_meV_per_atom": 49, "magnetic_order": "antiferromagnetic"}, "notes_on_the_results": {"notes": ["All of one atom's couplings add up to: Mo +4.92 meV. In such a sum each counts as positive where it favours this order. In the model, parallel spins lie 9.7 meV per spin above this order, with the structure held.", "Cooled in UppASD, the model ends in a spiral or canted state, 1.2 meV per spin below this order. That gain is 32.9% of the cooled state's energy. In that state the Mo–Mo pairs at 5.15 Å that are parallel in this order have a mean cosine of −0.50, and the Mo–Mo pairs at 5.15 Å that are opposed in this order have a mean cosine of −0.50.", "In a classical Monte Carlo (UppASD) the cooled state orders at 11 K, against 28 K in mean field. Since that state isn't the collinear order that was calculated, neither of its temperatures is given as a value. In one direction its order has next to no stiffness, since its layers or chains are hardly coupled or since couplings cancel, and a lone layer or chain of such spins never quite orders. So the Monte Carlo's figure is only an estimate: the temperature at which the order spreads across the finite sample that was simulated, or across one of its layers. Whether and where the real crystal orders would depend on its anisotropy and on quantum fluctuations, which are left out."]}, "run_times": {"this_property": ["r²SCAN+U single point, 2 runs (24 atoms, 36 k-points, spin-polarised): 8 s each on 16 vCPUs (AMD EPYC).", "r²SCAN+U single point, 4 runs (24 atoms, spin-polarised): from 12 s (36 k-points) to 19 s (32 k-points) on 4 vCPUs (AMD EPYC), summing to 63 s.", "UppASD, classical Heisenberg Monte Carlo temperature scan with the model's ground state (2 spins and 20 couplings per cell, supercells of some thousands of spins): 26 s on 16 vCPUs (Intel Xeon).", "Together these used 15 vCPU-minutes."]}}